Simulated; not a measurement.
{"formula": "Sc6As2TeSe3", "space_group": "C2/m", "property": "band gap", "method": {"name": "HSE06, without phonons or spin–orbit coupling, but for the values that name the coupling", "program": "dft", "known_error": "In our tests HSE06 closed several narrow gaps, of up to 0.3 eV, and an optical one of 0.75 eV. A zero can also be false where the real crystal has a lower symmetry."}, "notes": ["The calculation keeps the crystal's symmetry, so it could miss a gap that needs orbitals or charges to order, or atoms to pair."], "values": {"band_gap_eV": 0.0, "band_gap_with_spin_orbit_eV": 0.0}, "structure": {"cell": {"a": 17.082, "b": 3.916, "c": 7.863, "beta": 103.08}, "sites": [["Sc", "4i", 0.1716, 0, 0.5759], ["Sc", "4i", 0.1758, 0, 0.1075], ["Sc", "4i", 0.4928, 0, 0.7232], ["As", "4i", 0.3326, 0, 0.664], ["Te", "2a", 0, 0, 0], ["Se", "2c", 0, 0, 0.5], ["Se", "4i", 0.3374, 0, 0.1645]], "relaxed_in": "r²SCAN", "starting_structure": "a calculated one from the Alexandria database"}, "ground_state": {"method": "r²SCAN", "program": "dft", "energy_above_hull_meV_per_atom": 37, "band_gap_eV": 0.0, "band_gap_with_spin_orbit_eV": 0.0, "magnetic_order": "none"}, "notes_on_the_results": {"notes": ["When HSE06 is made self-consistent with spin–orbit coupling, there is still no gap."]}, "run_times": {"this_property": ["HSE06 single point with band energies (12 atoms, 80 k-points, bands at 10 k-points): 64 s on 16 vCPUs (AMD EPYC).", "r²SCAN+SOC single point with band energies (12 atoms, 120 k-points, with a search for the band edges over many further k-points): 49 s on 16 vCPUs (AMD EPYC).", "HSE06+SOC single point with band energies (12 atoms, 80 k-points, bands at 3 k-points): 4.0 min on 32 vCPUs (AMD EPYC).", "Together these used 2.6 vCPU-hours."]}}